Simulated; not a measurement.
{"series": "GaN with n B on cation sites, in a cell of 48 formula units, as a film at -3% strain", "what_changes": "the number n", "about": "These values are gathered from the members' own records, and the series may have further members that aren't given here. A pair of members is compared in the methods that have both. The methods disagree on it if two put it in opposite orders, each by more than any stated margin, and it's otherwise too close to tell if one is within that margin. Signs are counted likewise. A percentage is null where the mean size is within the margin. Agreement between methods doesn't show that they're right.", "quantities": [{"quantity": "the wurtzite phase's gap, in eV", "methods_and_checks": ["DFT, from structures that the learned potential PET-MAD proposed. Each semilocal functional has its own relaxations, and any other method is a single point on those of r²SCAN+rVV10. A film is a bulk cell, strained from its own composition's stress-free wurtzite phase. The gap counts a defect's level. The nearest checks against measurements follow. The HSE06 gap, against AlScN, AlBN, AlYN and ZnMgO films: 12% off on 13 values (mark 10%); the changes are 39% off; 7 of 8 go the right way. This missed our marks."], "members": [{"member": "n = 0 (Ga48N48)", "r²SCAN+rVV10": 2.44, "r²SCAN": 2.45, "PBEsol": 1.95, "LDA": 2.18, "HSE06": 3.37, "G₀W₀@r²SCAN": 3.74}, {"member": "n = 2 (Ga46B2N48)", "r²SCAN+rVV10": 2.54, "r²SCAN": 2.54, "PBEsol": 2.05, "LDA": 2.28, "HSE06": 3.47}, {"member": "n = 4 (Ga44B4N48)", "r²SCAN+rVV10": 2.64, "r²SCAN": 2.64, "PBEsol": 2.15, "LDA": 2.38, "HSE06": 3.58}, {"member": "n = 8 (Ga40B8N48)", "r²SCAN+rVV10": 2.84, "r²SCAN": 2.84, "PBEsol": 2.35, "LDA": 2.58, "HSE06": 3.78}], "agreement": {"margin": 0.03, "all methods": {"on_each_member's_sign": {"agree": 4, "disagree": 0}, "on_each_pair's_order": {"agree": 6, "disagree": 0}}, "r²SCAN against r²SCAN+rVV10": {"on_each_member's_sign": {"agree": 4, "disagree": 0}, "on_each_pair's_order": {"agree": 6, "disagree": 0}, "mean_difference": 0.0025, "mean_absolute_difference_as_percent_of_the_mean_size": 0.1, "mean_absolute_difference_in_changes_between_members_as_percent_of_their_mean_size": 2.3}, "PBEsol against r²SCAN+rVV10": {"on_each_member's_sign": {"agree": 4, "disagree": 0}, "on_each_pair's_order": {"agree": 6, "disagree": 0}, "mean_difference": -0.49, "mean_absolute_difference_as_percent_of_the_mean_size": 18.7, "mean_absolute_difference_in_changes_between_members_as_percent_of_their_mean_size": 0.0}, "LDA against r²SCAN+rVV10": {"on_each_member's_sign": {"agree": 4, "disagree": 0}, "on_each_pair's_order": {"agree": 6, "disagree": 0}, "mean_difference": -0.26, "mean_absolute_difference_as_percent_of_the_mean_size": 9.9, "mean_absolute_difference_in_changes_between_members_as_percent_of_their_mean_size": 0.0}, "HSE06 against r²SCAN+rVV10": {"on_each_member's_sign": {"agree": 4, "disagree": 0}, "on_each_pair's_order": {"agree": 6, "disagree": 0}, "mean_difference": 0.935, "mean_absolute_difference_as_percent_of_the_mean_size": 35.8, "mean_absolute_difference_in_changes_between_members_as_percent_of_their_mean_size": 3.1}}}, {"quantity": "the barrier to uniform reversal by the layered hexagonal structure, in meV per formula unit", "methods_and_checks": ["DFT, from structures that the learned potential PET-MAD proposed. Each semilocal functional has its own relaxations, and any other method is a single point on those of r²SCAN+rVV10. A film is a bulk cell, strained from its own composition's stress-free wurtzite phase. A barrier is its top over the starting state, so it leaves out the larger climb from any lower structure on the way. Barriers have no measured values. The nearest checks against measurements follow, for r²SCAN+rVV10. The steepest slope of a uniform reversal's energy against its polarisation, in stress-free cells, against alloy films' coercive fields: 4.0 times as large on 9 values (mark 50%). This missed our marks. In clamped AlScN it's 6 times. Films switch by nuclei and moving walls. That slope's relative changes, against those of coercive fields: the changes are 39% off; 12 of 14 go the right way. This met our marks."], "members": [{"member": "n = 0 (Ga48N48)", "note": "Its own record lists a doubt. The single point of the top of the route by the layered hexagonal structure gave no value in RPA.", "r²SCAN+rVV10": 720.8, "r²SCAN": 693.8, "PBEsol": 677.0, "LDA": 717.5, "HSE06": 696.8}, {"member": "n = 2 (Ga46B2N48)", "r²SCAN+rVV10": 645.8, "r²SCAN": 615.1, "PBEsol": 610.4, "LDA": 651.2, "HSE06": 615.9}, {"member": "n = 4 (Ga44B4N48)", "r²SCAN+rVV10": 567.5, "r²SCAN": 532.6, "PBEsol": 540.7, "LDA": 582.1, "HSE06": 530.4}, {"member": "n = 8 (Ga40B8N48)", "r²SCAN+rVV10": 465.2, "r²SCAN": 429.6, "PBEsol": 452.5, "LDA": 491.8, "HSE06": 431.1}], "agreement": {"margin": 2.0, "all methods": {"on_each_member's_sign": {"agree": 4, "disagree": 0}, "on_each_pair's_order": {"agree": 6, "disagree": 0}}, "r²SCAN against r²SCAN+rVV10": {"on_each_member's_sign": {"agree": 4, "disagree": 0}, "on_each_pair's_order": {"agree": 6, "disagree": 0}, "mean_difference": -32.0, "mean_absolute_difference_as_percent_of_the_mean_size": 5.3, "mean_absolute_difference_in_changes_between_members_as_percent_of_their_mean_size": 3.5}, "PBEsol against r²SCAN+rVV10": {"on_each_member's_sign": {"agree": 4, "disagree": 0}, "on_each_pair's_order": {"agree": 6, "disagree": 0}, "mean_difference": -29.7, "mean_absolute_difference_as_percent_of_the_mean_size": 4.9, "mean_absolute_difference_in_changes_between_members_as_percent_of_their_mean_size": 12.1}, "LDA against r²SCAN+rVV10": {"on_each_member's_sign": {"agree": 4, "disagree": 0}, "on_each_pair's_order": {"agree": 6, "disagree": 0}, "mean_difference": 10.8, "mean_absolute_difference_as_percent_of_the_mean_size": 2.1, "mean_absolute_difference_in_changes_between_members_as_percent_of_their_mean_size": 11.7}, "HSE06 against r²SCAN+rVV10": {"on_each_member's_sign": {"agree": 4, "disagree": 0}, "on_each_pair's_order": {"agree": 6, "disagree": 0}, "mean_difference": -31.3, "mean_absolute_difference_as_percent_of_the_mean_size": 5.2, "mean_absolute_difference_in_changes_between_members_as_percent_of_their_mean_size": 5.1}}}, {"quantity": "the barrier on the lowest free path found, in meV per formula unit", "methods_and_checks": ["DFT, from structures that the learned potential PET-MAD proposed. Each semilocal functional has its own relaxations, and any other method is a single point on those of r²SCAN+rVV10. A film is a bulk cell, strained from its own composition's stress-free wurtzite phase. A barrier is its top over the starting state, so it leaves out the larger climb from any lower structure on the way. On a free path the rows of atoms needn't reverse in step, so its barrier depends on the cell's size. The main method is r²SCAN+rVV10. The other methods have only the saddle that is highest in the main one. Barriers have no measured values. The nearest checks against measurements follow, for r²SCAN+rVV10. The steepest slope of a uniform reversal's energy against its polarisation, in stress-free cells, against alloy films' coercive fields: 4.0 times as large on 9 values (mark 50%). This missed our marks. In clamped AlScN it's 6 times. Films switch by nuclei and moving walls. That slope's relative changes, against those of coercive fields: the changes are 39% off; 12 of 14 go the right way. This met our marks."], "members": [{"member": "n = 0 (Ga48N48)", "r²SCAN+rVV10": 148.2, "r²SCAN": 140.0, "PBEsol": 139.1, "LDA": 149.0, "HSE06": 137.2}, {"member": "n = 2 (Ga46B2N48)", "r²SCAN+rVV10": 130.6, "r²SCAN": 122.9, "PBEsol": 122.2, "LDA": 131.7, "HSE06": 119.8}, {"member": "n = 4 (Ga44B4N48)", "r²SCAN+rVV10": 129.6, "r²SCAN": 121.3, "PBEsol": 124.2, "LDA": 134.3, "HSE06": 118.8}, {"member": "n = 8 (Ga40B8N48)", "r²SCAN+rVV10": 118.8, "r²SCAN": 110.3, "PBEsol": 115.0, "LDA": 124.9, "HSE06": 107.7}], "agreement": {"margin": 2.0, "all methods": {"on_each_member's_sign": {"agree": 4, "disagree": 0}, "on_each_pair's_order": {"agree": 5, "disagree": 0, "too_close_to_tell": 1}}, "r²SCAN against r²SCAN+rVV10": {"on_each_member's_sign": {"agree": 4, "disagree": 0}, "on_each_pair's_order": {"agree": 5, "disagree": 0, "too_close_to_tell": 1}, "mean_difference": -8.17, "mean_absolute_difference_as_percent_of_the_mean_size": 6.2, "mean_absolute_difference_in_changes_between_members_as_percent_of_their_mean_size": 2.8}, "PBEsol against r²SCAN+rVV10": {"on_each_member's_sign": {"agree": 4, "disagree": 0}, "on_each_pair's_order": {"agree": 5, "disagree": 0, "too_close_to_tell": 1}, "mean_difference": -6.67, "mean_absolute_difference_as_percent_of_the_mean_size": 5.1, "mean_absolute_difference_in_changes_between_members_as_percent_of_their_mean_size": 21.2}, "LDA against r²SCAN+rVV10": {"on_each_member's_sign": {"agree": 4, "disagree": 0}, "on_each_pair's_order": {"agree": 5, "disagree": 0, "too_close_to_tell": 1}, "mean_difference": 3.18, "mean_absolute_difference_as_percent_of_the_mean_size": 2.4, "mean_absolute_difference_in_changes_between_members_as_percent_of_their_mean_size": 21.9}, "HSE06 against r²SCAN+rVV10": {"on_each_member's_sign": {"agree": 4, "disagree": 0}, "on_each_pair's_order": {"agree": 5, "disagree": 0, "too_close_to_tell": 1}, "mean_difference": -10.9, "mean_absolute_difference_as_percent_of_the_mean_size": 8.3, "mean_absolute_difference_in_changes_between_members_as_percent_of_their_mean_size": 1.2}}}, {"quantity": "the polarisation that reverses by the layered hexagonal structure, in μC/cm²", "methods_and_checks": ["DFT, from structures that the learned potential PET-MAD proposed. Each semilocal functional has its own relaxations, and any other method is a single point on those of r²SCAN+rVV10. A film is a bulk cell, strained from its own composition's stress-free wurtzite phase. The nearest checks against measurements follow, for r²SCAN+rVV10. The polarisation, against the remanent one of AlScN, AlBN, AlYN, AlGdN, GaScN and ZnMgO films: 7% off on 15 values (mark 10%); the changes are 37% off; 6 of 6 go the right way. This met our marks."], "members": [{"member": "n = 0 (Ga48N48)", "r²SCAN+rVV10": 147.3, "r²SCAN": 146.3, "PBEsol": 146.5, "LDA": 150.0}, {"member": "n = 2 (Ga46B2N48)", "r²SCAN+rVV10": 149.5, "r²SCAN": 148.5, "PBEsol": 149.0, "LDA": 152.4}, {"member": "n = 4 (Ga44B4N48)", "r²SCAN+rVV10": 150.8, "r²SCAN": 149.6, "PBEsol": 150.6, "LDA": 154.0}, {"member": "n = 8 (Ga40B8N48)", "r²SCAN+rVV10": 153.7, "r²SCAN": 152.5, "PBEsol": 153.9, "LDA": 157.4}], "agreement": {"margin": 0.3, "all methods": {"on_each_member's_sign": {"agree": 4, "disagree": 0}, "on_each_pair's_order": {"agree": 6, "disagree": 0}}, "r²SCAN against r²SCAN+rVV10": {"on_each_member's_sign": {"agree": 4, "disagree": 0}, "on_each_pair's_order": {"agree": 6, "disagree": 0}, "mean_difference": -1.1, "mean_absolute_difference_as_percent_of_the_mean_size": 0.7, "mean_absolute_difference_in_changes_between_members_as_percent_of_their_mean_size": 3.9}, "PBEsol against r²SCAN+rVV10": {"on_each_member's_sign": {"agree": 4, "disagree": 0}, "on_each_pair's_order": {"agree": 6, "disagree": 0}, "mean_difference": -0.325, "mean_absolute_difference_as_percent_of_the_mean_size": 0.3, "mean_absolute_difference_in_changes_between_members_as_percent_of_their_mean_size": 16.1}, "LDA against r²SCAN+rVV10": {"on_each_member's_sign": {"agree": 4, "disagree": 0}, "on_each_pair's_order": {"agree": 6, "disagree": 0}, "mean_difference": 3.12, "mean_absolute_difference_as_percent_of_the_mean_size": 2.1, "mean_absolute_difference_in_changes_between_members_as_percent_of_their_mean_size": 16.1}}}]}